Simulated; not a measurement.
{"formula": "Cs3Ta2OCl10", "space_group": "I4/mmm", "property": "relaxed structure and formation energy", "method": {"name": "r²SCAN+rVV10", "program": "dft"}, "notes": ["A learned potential took the relaxation's first steps, and DFT finished it. No distortion of lower symmetry was looked for, except any that an order of spins or orbitals brings, so the crystal may be unstable against one.", "The values with spin–orbit coupling rest on a further run, with no atom moved and the spins started along c. All the others leave it out.", "The hull is built from a list of measured and predicted phases of these elements, in the same method. Most of those were relaxed by a learned potential and then loosely by DFT, which in a few left the potential's cell as it was.", "In our tests the cohesive energies of 22 transition metals missed by 0.4 eV per atom on average, and a compound carries its elements' errors in proportion.", "A label such as Cs1 counts that element's sites, in the structure's order.", "The formation energy is relative to bcc Cs, bcc Ta, O₂ molecules and Cl₂ molecules.", "Our list of phases has no other structure of this formula, so none was compared.", "r²SCAN+rVV10 can choose the wrong magnetic order, or give one to a crystal that really has none."], "caution": "Some of these results are doubtful; see the notes after them.", "values": {"formation_energy_eV_per_atom": -2.124, "energy_above_hull_meV_per_atom": 1, "cohesive_energy_eV_per_atom": 4.31, "band_gap_eV": 0.14, "gap_is_direct": true, "least_direct_gap_eV": 0.14, "density_g_per_cm3": 3.88, "volume_Å3_per_atom": 30.29, "magnetic_order": "ferromagnetic", "kind_of_order_is_decided_in_this_method": false, "net_moment_μB_per_formula_unit": 1.0, "formation_energy_with_spin_orbit_eV_per_atom": -2.124, "band_gap_with_spin_orbit_eV": 0.14, "dimensions_of_bonding": 3, "is_polar": false, "nearest_neighbours_Å": {"Ta–O": 1.88, "Ta–Cl": 2.4, "Cs–Cl": 3.45}, "neighbours": {"Cs1": "8 Cl at 3.45 Å [CsCl₈ cube]", "Cs2": "12 Cl (8 at 3.60 and 4 at 3.69 Å) [CsCl₁₂ cuboctahedron]", "Ta": "1 O at 1.88 Å and 5 Cl (4 at 2.40 and 1 at 2.49 Å) [TaOCl₅ octahedron]", "O": "2 Ta at 1.88 Å (180° apart)", "Cl1": "1 Ta at 2.49 Å and 4 Cs at 3.69 Å", "Cl2": "1 Ta at 2.40 Å and 3 Cs (1 at 3.45 and 2 at 3.60 Å)"}, "shortest_distances_of_other_pairs_Å": {"Ta–Ta": 3.77}, "lowest_mixture_of_other_formulas": [{"formula": "Cs2TaCl6", "space_group": "I4/mmm", "share_of_atoms": 0.562, "formation_energy_eV_per_atom": -2.044, "structure_is_from": "the Materials Project"}, {"formula": "Cs2Ta3O5Cl7", "space_group": "C2/c", "share_of_atoms": 0.212, "formation_energy_eV_per_atom": -2.502, "structure_is_by_analogy": true}, {"formula": "CsTaCl6", "space_group": "C2/c", "share_of_atoms": 0.2, "formation_energy_eV_per_atom": -1.925, "structure_is_from": "the Materials Project"}, {"formula": "CsCl", "space_group": "Pm-3m", "share_of_atoms": 0.025, "formation_energy_eV_per_atom": -2.341, "structure_is_from": "the Materials Project"}], "energy_above_that_mixture_meV_per_atom": 1}, "structure": {"cell": {"a": 7.372, "c": 17.832}, "sites": [["Cs", "2a", 0, 0, 0], ["Cs", "4d", 0, 0.5, 0.25], ["Ta", "4e", 0, 0, 0.3944], ["O", "2b", 0, 0, 0.5], ["Cl", "4e", 0, 0, 0.2549], ["Cl", "16m", 0.2296, 0.2296, 0.3886]], "relaxed_in": "r²SCAN+rVV10", "before_relaxation": {"source": "a calculated one, made by putting other elements into a structure from the Materials Project or the Crystallography Open Database and relaxing it with the learned potential PET-OMat", "space_group": "I4/mmm", "cell": {"a": 7.682, "c": 18.117}, "sites": [["Cs", "2a", 0, 0, 0], ["Cs", "4d", 0, 0.5, 0.25], ["Ta", "4e", 0, 0, 0.3946], ["O", "2b", 0, 0, 0.5], ["Cl", "4e", 0, 0, 0.2577], ["Cl", "16m", 0.2224, 0.2224, 0.389]]}}, "notes_on_the_results": {"notes": ["Through its 1 O and 5 Cl, Ta shares a corner with 1 Ta (Ta–O–Ta 180°). That count leaves out Cs.", "The relaxed crystal is itself among the listed phases, one built by analogy with a form of Cs₃Re₂OCl₁₀.", "The magnetic order is undecided, since the lowest states are too close to rank with confidence.", "The band gap is direct, at the zone-boundary point k = (0, 0, 1). Both edges of the gap belong to the majority spin. Here k is in the reciprocal axes of the conventional cell.", "Spin–orbit coupling changes the gap by at most a third, and on average narrows the direct gaps by under a third of the least one, so the bands are taken not to be inverted by it.", "In r²SCAN+rVV10, a gap as narrow as this crystal's is often half the real one, or less."], "on_the_method": {"known_error": "On compounds with a large volume per atom in our tests, it missed measured formation enthalpies by 0.06 eV per atom and volumes by 1.7% on average. Its competing phases and elements may have used any of our builds. Put on one zero, their energies agreed within 0.13 meV per atom in nine of ten, but about one magnetic run in fifty ended in another state."}}, "run_times": {"relaxation_and_ground_state": ["The learned potential PET-MAD, first guess at the structure, which DFT may not use (16 atoms): 17 s on 4 vCPUs (AMD EPYC).", "r²SCAN+rVV10 single point, 2 runs (16 atoms, spin-polarised): 77 s (36 k-points, light settings) and 81 s (3×3×3 k-mesh) on 4 vCPUs (Intel Xeon).", "r²SCAN+rVV10 single point, 5 runs (spin-polarised): from 18 s (16 atoms, 75 k-points, light settings) to 82 s (32 atoms, 32 k-points, light settings) on 16 vCPUs (Intel Xeon), summing to 3.6 min.", "r²SCAN+rVV10 relaxation (16 atoms, 75 k-points, spin-polarised, 7 steps): 2.5 min on 16 vCPUs (Intel Xeon).", "r²SCAN+rVV10 single point (16 atoms, 75 k-points, light settings): 30 s on 4 vCPUs (Intel Xeon).", "r²SCAN+rVV10 single point, 19 runs (spin-polarised): from 8 s (16 atoms, 36 k-points, light settings) to 42 s (32 atoms, 45 k-points) on 16 vCPUs (Intel Xeon), summing to 7.1 min.", "r²SCAN+rVV10 relaxation, 6 runs (spin-polarised): from 18 s (16 atoms, 75 k-points, 2 steps) to 64 s (32 atoms, 3×3×3 k-mesh, 4 steps) on 16 vCPUs (Intel Xeon), summing to 3.5 min.", "r²SCAN+rVV10 single point with band energies, 4 runs (16 atoms, spin-polarised): from 16 s (32 k-points, bands at 14 k-points) to 37 s (75 k-points, bands at 80 k-points) on 16 vCPUs (Intel Xeon), summing to 1.7 min.", "r²SCAN+rVV10+SOC single point with band energies, 2 runs (16 atoms, 32 k-points): 17 s (bands at 14 k-points) and 21 s (with a search for the band edges over many further k-points) on 16 vCPUs (AMD EPYC).", "Together these used 5.3 vCPU-hours."]}}